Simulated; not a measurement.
{"formula": "Ba2Rh2Ga3", "space_group": "P2_1/c", "property": "plasma frequency and Fermi velocity", "method": {"name": "r²SCAN", "program": "The DFT code and BoltzTraP2 26.3.1", "known_error": "In our tests on 28 metals, its plasma frequencies missed the measured ones by 13% in the median and were mostly too high, most of all in the magnets Fe and FeSn, at 1.7 and 2.6 times the measured."}, "notes": ["BoltzTraP2 interpolated the bands from 1224 irreducible k-points. The sums over the Fermi surface are at 300 K, without spin–orbit coupling. The plasma frequency is Drude's, unscreened. All electrons are taken to have one mean free path λ, which isn't calculated. Correlations that make electrons heavier are left out."], "structure": {"cell": {"a": 6.663, "b": 6.554, "c": 8.694, "beta": 108.33}, "sites": [["Ba", "4e", 0.211, 0.0956, 0.3916], ["Rh", "4e", 0.3497, 0.6156, 0.5658], ["Ga", "2a", 0, 0, 0], ["Ga", "4e", 0.392, 0.6431, 0.2913]], "relaxed_in": "r²SCAN", "starting_structure": "a calculated one from the Alexandria database"}, "values": {"plasma_frequency_eV": 2.21, "rms_fermi_velocity_1e5_m_per_s": 2.78, "resistivity_times_mean_free_path_1e-16_ohm_m2": 30.1, "lowest_plasma_frequency_eV": 2.09, "highest_plasma_frequency_eV": 2.36, "resistivity_times_mean_free_path_along_best_axis_1e-16_ohm_m2": 24.3, "resistivity_times_mean_free_path_along_worst_axis_1e-16_ohm_m2": 34.6}, "ground_state": {"method": "r²SCAN", "program": "dft", "energy_above_hull_meV_per_atom": 50, "magnetic_order": "none"}, "notes_on_the_results": {"notes": ["The plasma frequency is 2.36 eV along b, 2.17 at 4° from c and 2.09 at 4° from the normal to the bc plane, with a root mean square of 2.21. On their own k-mesh, these sums have 0.62 states per eV and atom at the Fermi level.", "The resistivity times λ is 24.3 × 10⁻¹⁶ Ω m² along b, 33.9 at 3° from c and 34.6 at 3° from the normal to the bc plane, with a harmonic mean of 30.1."]}, "run_times": {"this_property": ["r²SCAN single point with band energies, 7 runs (14 atoms, 120 k-points): from 18 s (bands at 63 k-points) to 61 s (bands at 1,224 k-points) on 16 vCPUs (AMD EPYC), summing to 3.6 min.", "BoltzTraP2, band interpolation and Boltzmann transport, 4 runs (14 atoms, 6 bands): from 2 s (63 irreducible k-points) to 7 s (1,224 irreducible k-points) on 4 vCPUs (AMD EPYC), summing to 13 s.", "Together these used 59 vCPU-minutes."]}}